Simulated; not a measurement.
{"material": "amorphous SiO₂/largely crystalline HfO₂ with an oxide layer of V", "family": "dipole layers between amorphous silica and largely crystalline hafnia", "design": {"dopant": "V", "codopant": null, "share": 50}, "added_cations_1e14_per_cm2": {"V": 7.26}, "method": "Learned potentials made this structure. NEP89 quenched the two films, and PET-MAD relaxed them, and then, with every mass set to 25 u, melted the middle of the stack at 5000 K, held it at 3200 K for 4.5 ps, cooled it to 1400 K in 9 ps and then to 100 K, and relaxed it. r²SCAN at 500 eV (PAW, Γ point, dipole correction) then relaxed it for up to 12 steps, towards 0.12 eV/Å. Atoms tagged 0 stayed where the potentials put them, and those tagged 2 moved as one body. The undoped stacks' and crystalline oxides' values were calculated beforehand in the DFT code, with the same PAW files. A threshold shift is the vacuum step of a blank, which is the same stack with a layer of HfO₂, less this stack's.", "check_against_measurements": "This method missed its check: for six elements, differences between mean shifts were 0.32 V off, where 0.25 was allowed and predicting no change gives 0.44. That supports a large change's direction, and not its size. The other quantities are unchecked. No measured shift was compared for V.", "limits": "There is no silicon channel, gate metal or fixed charge, and the layer was put at the interface by hand. The potentials have no explicit long-range electrostatics. PET-MAD's energies favour large dipoles more than r²SCAN's do, so it probably exaggerates differences between layers. The slab's free faces can set its gap. The melt's height is fixed by an assumed volume for each oxide, which the added thickness mostly repeats.", "note": "This is one small glass. Its step scatters from glass to glass by 0.6 to 1.2 V, depending on the layer, so only the mean of many is a prediction. A state's shares are as the DFT code divides it among the atoms, and another division would give other shares.", "zero_of_the_shifts": "The blank only adds HfO₂ to HfO₂, which should shift nothing, yet its vacuum step lies 0.26 ± 0.05 V from that of the stack with no layer, for an unknown cause. So the zero of these shifts is unsure by about that much, and those from the blank were mostly more negative than the measured ones.", "threshold_shift_of_all_cells_V": {"mean": -0.254, "standard_error": 0.067, "cells": 125, "mean_from_the_stack_with_no_layer": 0.003}, "r2SCAN": {"vacuum_step_hafnia_less_silica_eV": -1.103, "slab_gap_eV": 2.058, "highest_filled_state_shares": {"O": 0.95, "Si": 0.0, "Hf": 0.04, "V": 0.01}, "lowest_empty_state_shares": {"O": 0.25, "Si": 0.0, "Hf": 0.04, "V": 0.72}, "threshold_shift_V": -0.32, "largest_force_left_eV_per_angstrom": 0.099, "dopants": {"V": {"effective_coordination_number": 3.85, "oxygen_bond_angstrom": 1.719, "share_of_its_oxygens_on_Si": 0.1, "share_of_its_oxygens_on_Hf": 0.72}}, "Si_O_Si_bridges": 46, "oxygens_on_one_Si": 4, "O_O_bonds": 0}, "structure_from_the_learned_potentials": {"cell_angstrom": [10.5, 10.5, 30.0], "elements": "O O Si O O O O O O Si Si O Si Si Si O O O Si O O O Si O O O Si Si O O Si O O O Si O Si O O Si O O O O O Si O Si O Si Si O O Si Si Si O O O O O Si O O O O Si Si O O O O Hf Hf O Hf O O Hf O Hf O O Hf Hf O Hf O Hf O O O O O O Hf O O O O O Hf O Hf O O Hf Hf O O Hf O O O O O O O O O Hf O O O O Hf O O Hf Hf Hf O O Hf O Hf Hf O O O O O Hf O V V O O O O V V O O O O O O O O O V O V V O V O O O O O", "tags": "1000010001111101010001000001111010010001110111011001110010010001001010101112121211112221212222111111221111212121222121221211221211112222222211221111111111111111111111111111", "positions_angstrom": [[5.414, 4.5, 10.164], [2.27, 1.735, 8.375], [4.449, 5.534, 6.178], [8.019, 7.15, 5.185], [8.524, 3.012, 6.41], [0.037, 5.009, 10.509], [5.318, 6.712, 5.437], [0.569, 9.319, 8.625], [6.514, 10.289, 7.675], [2.956, 0.767, 9.549], [2.133, 7.841, 11.716], [5.74, 8.474, 9.607], [8.549, 1.393, 11.641], [0.895, 0.188, 11.888], [6.81, 8.898, 8.493], [9.765, 0.292, 11.707], [5.598, 1.404, 5.812], [8.323, 9.045, 9.118], [6.651, 0.181, 6.077], [6.735, 7.722, 7.383], [9.37, 0.597, 7.829], [5.447, 1.635, 12.612], [8.494, 4.187, 7.522], [1.124, 5.967, 8.301], [9.398, 8.479, 6.876], [2.342, 7.92, 7.154], [1.857, 1.486, 6.788], [9.307, 4.053, 10.136], [4.419, 0.96, 10.296], [0.995, 2.446, 15.442], [6.531, 2.661, 13.293], [7.057, 4.287, 8.223], [0.391, 5.186, 16.335], [2.818, 5.676, 6.084], [5.484, 4.293, 8.567], [1.977, 6.616, 12.779], [4.62, 2.615, 6.31], [8.17, 0.663, 5.64], [8.886, 5.684, 7.106], [5.316, 8.113, 11.128], [1.434, 9.199, 12.214], [6.098, 6.692, 11.526], [1.88, 10.378, 6.556], [3.72, 7.941, 11.344], [9.243, 2.674, 10.946], [1.29, 5.824, 9.914], [4.791, 5.529, 7.773], [2.598, 5.16, 12.382], [5.633, 9.544, 11.887], [1.972, 9.331, 7.789], [1.638, 6.504, 6.834], [8.007, 4.977, 10.546], [7.194, 0.889, 10.834], [6.52, 5.104, 11.217], [9.27, 1.555, 6.506], [6.573, 7.714, 5.763], [1.34, 7.37, 10.385], [0.367, 1.914, 6.229], [4.869, 4.063, 5.578], [7.983, 1.909, 13.091], [4.868, 2.918, 7.912], [9.285, 6.987, 6.224], [3.149, 9.836, 8.781], [6.56, 4.09, 12.494], [9.59, 3.572, 8.55], [6.321, 9.27, 5.291], [5.642, 0.607, 11.361], [9.541, 9.507, 8.132], [1.775, 0.765, 10.661], [3.066, 2.214, 5.99], [2.538, 5.084, 10.731], [0.346, 6.641, 5.832], [4.678, 9.936, 20.668], [6.376, 1.861, 19.091], [8.04, 3.179, 19.493], [3.063, 0.735, 23.278], [3.677, 7.822, 17.534], [8.313, 9.826, 22.799], [1.268, 1.208, 17.159], [6.562, 7.421, 24.812], [8.402, 9.724, 20.673], [6.131, 2.847, 14.869], [10.142, 5.873, 21.138], [4.769, 1.573, 16.147], [10.062, 5.982, 23.289], [3.059, 4.608, 24.763], [8.316, 3.318, 24.385], [9.514, 0.984, 17.342], [4.814, 8.569, 24.383], [6.568, 0.157, 21.18], [1.314, 7.098, 22.997], [4.811, 1.853, 22.992], [4.813, 7.1, 22.994], [3.061, 9.859, 24.746], [4.501, 10.094, 15.888], [8.342, 4.867, 20.589], [10.082, 7.702, 17.385], [8.098, 7.002, 19.819], [1.543, 8.289, 19.137], [0.108, 7.868, 14.694], [10.061, 7.42, 24.812], [3.063, 5.982, 23.289], [3.039, 0.498, 21.163], [9.796, 1.922, 19.5], [10.286, 3.334, 20.774], [5.492, 7.936, 19.606], [6.562, 5.985, 23.286], [1.418, 9.748, 20.575], [10.067, 2.168, 24.805], [3.096, 3.417, 20.752], [8.313, 8.572, 24.384], [5.579, 2.987, 20.513], [8.318, 4.577, 22.806], [1.317, 1.852, 22.987], [1.308, 9.824, 22.799], [3.149, 1.681, 17.18], [6.565, 9.864, 24.755], [3.23, 8.538, 20.781], [4.818, 9.825, 22.8], [10.068, 4.61, 24.763], [1.409, 4.502, 20.744], [3.063, 2.165, 24.812], [3.06, 5.886, 21.242], [3.485, 2.104, 14.564], [4.808, 4.574, 22.806], [4.812, 3.318, 24.387], [9.924, 0.56, 21.128], [6.563, 4.611, 24.757], [10.383, 7.09, 19.264], [3.208, 7.024, 19.454], [6.535, 4.441, 16.414], [1.546, 5.786, 19.183], [8.311, 7.101, 22.995], [10.065, 0.733, 23.279], [6.563, 2.171, 24.808], [1.313, 8.568, 24.383], [6.563, 0.735, 23.28], [3.065, 7.418, 24.815], [10.062, 9.862, 24.754], [8.314, 1.852, 22.992], [9.448, 5.27, 18.667], [8.123, 0.714, 19.294], [1.316, 3.317, 24.385], [1.313, 4.573, 22.804], [4.581, 4.359, 20.761], [1.922, 2.439, 14.064], [5.685, 2.956, 17.502], [0.371, 2.988, 18.039], [6.454, 5.701, 14.722], [6.675, 5.938, 17.84], [8.182, 10.404, 17.303], [4.788, 5.822, 14.552], [1.818, 3.919, 13.09], [6.52, 5.421, 21.196], [8.434, 3.966, 16.416], [1.08, 9.941, 16.248], [1.272, 1.107, 13.168], [4.387, 7.497, 14.837], [4.099, 5.164, 13.037], [7.905, 9.015, 18.585], [10.09, 8.611, 20.637], [6.838, 7.446, 18.668], [4.472, 5.236, 19.331], [9.938, 4.345, 17.258], [4.67, 8.451, 16.335], [8.674, 9.5, 15.934], [10.35, 8.702, 16.006], [1.009, 0.646, 19.124], [4.381, 4.933, 15.88], [6.219, 8.246, 16.914], [5.009, 0.442, 19.011], [6.781, 0.766, 16.955]]}, "structure_after_r2SCAN": {"cell_angstrom": [10.5, 10.5, 30.0], "elements": "O O Si O O O O O O Si Si O Si Si Si O O O Si O O O Si O O O Si Si O O Si O O O Si O Si O O Si O O O O O Si O Si O Si Si O O Si Si Si O O O O O Si O O O O Si Si O O O O Hf Hf O Hf O O Hf O Hf O O Hf Hf O Hf O Hf O O O O O O Hf O O O O O Hf O Hf O O Hf Hf O O Hf O O O O O O O O O Hf O O O O Hf O O Hf Hf Hf O O Hf O Hf Hf O O O O O Hf O V V O O O O V V O O O O O O O O O V O V V O V O O O O O", "tags": "1000010001111101010001000001111010010001110111011001110010010001001010101112121211112221212222111111221111212121222121221211221211112222222211221111111111111111111111111111", "positions_angstrom": [[5.421, 4.525, 10.158], [2.27, 1.735, 8.375], [4.449, 5.534, 6.178], [8.019, 7.15, 5.185], [8.524, 3.012, 6.41], [0.049, 5.04, 10.504], [5.318, 6.712, 5.437], [0.569, 9.319, 8.625], [6.514, 10.289, 7.675], [2.964, 0.772, 9.542], [2.125, 7.909, 11.696], [5.723, 8.505, 9.592], [8.538, 1.454, 11.659], [0.892, 0.244, 11.877], [6.81, 8.898, 8.493], [9.764, 0.361, 11.717], [5.598, 1.404, 5.812], [8.322, 9.042, 9.116], [6.651, 0.181, 6.077], [6.735, 7.722, 7.383], [9.37, 0.597, 7.829], [5.438, 1.7, 12.588], [8.494, 4.187, 7.522], [1.124, 5.967, 8.301], [9.398, 8.479, 6.876], [2.342, 7.92, 7.154], [1.857, 1.486, 6.788], [9.308, 4.1, 10.13], [4.428, 0.981, 10.28], [0.888, 2.707, 15.284], [6.51, 2.741, 13.272], [7.057, 4.287, 8.223], [0.31, 5.47, 16.123], [2.818, 5.676, 6.084], [5.484, 4.293, 8.567], [1.98, 6.683, 12.757], [4.62, 2.615, 6.31], [8.17, 0.663, 5.64], [8.886, 5.684, 7.106], [5.309, 8.163, 11.116], [1.429, 9.258, 12.204], [6.092, 6.744, 11.504], [1.88, 10.378, 6.556], [3.711, 8.008, 11.324], [9.223, 2.741, 10.968], [1.281, 5.879, 9.904], [4.791, 5.529, 7.773], [2.61, 5.249, 12.309], [5.643, 9.59, 11.872], [1.972, 9.331, 7.789], [1.638, 6.504, 6.834], [8.016, 5.054, 10.503], [7.198, 0.941, 10.835], [6.533, 5.162, 11.187], [9.27, 1.555, 6.506], [6.573, 7.714, 5.763], [1.317, 7.424, 10.376], [0.367, 1.914, 6.229], [4.869, 4.063, 5.578], [7.958, 1.965, 13.105], [4.868, 2.918, 7.912], [9.285, 6.987, 6.224], [3.149, 9.836, 8.781], [6.586, 4.154, 12.459], [9.59, 3.572, 8.55], [6.321, 9.27, 5.291], [5.647, 0.654, 11.356], [9.541, 9.507, 8.132], [1.779, 0.788, 10.645], [3.066, 2.214, 5.99], [2.571, 5.18, 10.667], [0.346, 6.641, 5.832], [4.492, 10.279, 20.449], [6.221, 2.143, 19.03], [7.861, 3.498, 19.326], [2.869, 1.09, 23.064], [3.537, 8.086, 17.31], [8.119, 10.182, 22.585], [1.091, 1.462, 16.988], [6.368, 7.777, 24.598], [8.237, 10.06, 20.481], [6.061, 3.004, 14.816], [9.967, 6.215, 20.922], [4.64, 1.792, 16.118], [9.869, 6.338, 23.075], [2.865, 4.964, 24.549], [8.122, 3.673, 24.171], [9.356, 1.315, 17.145], [4.62, 8.925, 24.169], [6.378, 0.599, 20.929], [1.12, 7.454, 22.783], [4.618, 2.208, 22.778], [4.619, 7.456, 22.78], [2.867, 10.214, 24.532], [4.337, 10.332, 15.72], [8.147, 5.215, 20.381], [9.907, 7.947, 17.133], [7.971, 7.313, 19.613], [1.35, 8.611, 18.921], [-0.11, 8.167, 14.44], [9.867, 7.776, 24.598], [2.869, 6.337, 23.075], [2.858, 0.831, 20.942], [9.624, 2.258, 19.308], [10.11, 3.661, 20.584], [5.39, 8.275, 19.409], [6.368, 6.34, 23.072], [1.244, 10.06, 20.376], [9.873, 2.523, 24.592], [2.905, 3.774, 20.543], [8.119, 8.928, 24.17], [5.398, 3.344, 20.361], [8.124, 4.932, 22.592], [1.123, 2.208, 22.773], [1.114, 10.179, 22.585], [2.961, 1.932, 17.049], [6.371, 10.22, 24.541], [3.065, 8.876, 20.525], [4.624, 10.18, 22.586], [9.874, 4.966, 24.549], [1.207, 4.845, 20.538], [2.869, 2.52, 24.598], [2.871, 6.245, 21.022], [3.431, 2.352, 14.479], [4.614, 4.93, 22.592], [4.618, 3.673, 24.173], [9.724, 0.905, 20.933], [6.369, 4.966, 24.543], [10.194, 7.417, 19.045], [3.011, 7.336, 19.22], [6.458, 4.651, 16.313], [1.365, 6.109, 18.959], [8.118, 7.456, 22.781], [9.871, 1.088, 23.065], [6.369, 2.526, 24.594], [1.119, 8.923, 24.17], [6.369, 1.091, 23.066], [2.871, 7.774, 24.601], [9.868, 10.218, 24.54], [8.12, 2.207, 22.778], [9.32, 5.564, 18.452], [7.981, 1.013, 19.073], [1.122, 3.672, 24.171], [1.119, 4.928, 22.59], [4.387, 4.712, 20.558], [1.869, 2.592, 13.952], [5.557, 3.213, 17.416], [0.261, 3.29, 17.874], [6.412, 5.878, 14.604], [6.558, 6.198, 17.685], [8.041, 10.698, 17.121], [4.752, 6.015, 14.422], [1.763, 4.016, 12.929], [6.335, 5.783, 20.976], [8.361, 4.202, 16.246], [0.886, 10.212, 16.042], [1.296, 1.178, 13.137], [4.348, 7.71, 14.628], [4.104, 5.229, 12.952], [7.796, 9.314, 18.38], [9.906, 8.955, 20.421], [6.701, 7.748, 18.454], [4.292, 5.569, 19.113], [9.856, 4.64, 17.06], [4.552, 8.692, 16.116], [8.517, 9.802, 15.733], [10.159, 8.978, 15.775], [0.816, 0.938, 18.946], [4.323, 5.174, 15.772], [6.098, 8.516, 16.736], [4.825, 0.75, 18.764], [6.624, 1.008, 16.777]]}, "run_times": ["melt and quench of 2 cells with the learned potential PET-MAD, 64 runs (172 atoms): 2,081 to 5,936 s each on 4 vCPUs (AMD EPYC, Intel Xeon).", "r²SCAN relaxation, 128 runs (172 atoms): 104 to 733 s each on 16 vCPUs (AMD EPYC, Intel Xeon).", "HSE06 single point, 4 runs (172 atoms): 557 to 805 s each on 16 vCPUs (AMD EPYC)."]}